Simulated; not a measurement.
{"formula": "TlRa2Cu2CmO7", "space_group": "Pmm2", "property": "refractive index and optical absorption", "method": {"name": "r²SCAN by independent particles, moved to HSE06's gap, without excitons, local fields, phonons or spin–orbit coupling", "program": "dft", "known_error": "In our test on PbTe, whose gap spin–orbit coupling nearly closes, this method falsely made it a solar cell of 28% efficiency."}, "notes": ["Spin–orbit coupling, which is left out, may change the gap and this spectrum.", "The onsets share the error of HSE06's gap. We have no test on such magnets, and in our tests on four magnetic dioxides of actinides HSE06 missed the measured gap by 0.3 eV on average.", "The remaining notes are on the crystal's structure and ground state.", "Nearly all the compounds of Cm and Ra from which the hull is built are copies of like elements' compounds, so a missing competing phase is likelier than usual.", "r²SCAN binds monovalent Cu in oxides too weakly against divalent Cu and the metal, by about 0.1 eV for each Cu atom in our test against measurement. So it makes Cu₂O unstable against CuO and Cu, though the real one is stable.", "r²SCAN can choose the wrong magnetic order, or give one to a crystal that really has none."], "caution": "Some of these results are doubtful; see the notes after them.", "structure": {"cell": {"a": 3.901, "b": 13.059, "c": 3.93}, "sites": [["Tl", "1a", 0, 0, 0], ["Ra", "2h", 0.5, 0.2053, 0.4353], ["Cu", "2g", 0, 0.3751, 0.9358], ["Cm", "1d", 0.5, 0.5, 0.4362], ["O", "1c", 0.5, 0, 0.3196], ["O", "2g", 0, 0.1596, 0.9198], ["O", "2g", 0, 0.385, 0.4358], ["O", "2h", 0.5, 0.3856, 0.9368]], "relaxed_in": "r²SCAN", "starting_structure": "a guess, made by putting other elements into another crystal's structure, with its cell estimated from like compounds, by learned potentials and a fit to DFT's volumes"}, "values": {"refractive_index_at_long_wavelengths": 2.33, "electronic_permittivity": 5.43, "refractive_index_at_589_nm": 2.58, "refractive_index_at_589_nm_by_polarisation": {"along a": 2.73, "along b": 2.24, "along c": 2.73}, "birefringence_at_long_wavelengths": 0.269, "birefringence_at_589_nm": 0.494, "abbe_number": null, "onset_of_direct_absorption_at_1_per_μm_eV": 2.23, "onset_above_band_gap_eV": 0.14, "onset_of_direct_absorption_at_10_per_μm_eV": 2.87, "direct_absorption_at_589_nm_per_μm": 0, "efficiency_of_an_ideal_solar_cell_0.5_μm_thick_by_direct_absorption_percent": 15.2}, "ground_state": {"method": "r²SCAN", "program": "dft", "energy_above_hull_meV_per_atom": 9, "magnetic_order": "antiferromagnetic"}, "notes_on_the_results": {"notes": ["Spin–orbit coupling takes much of r²SCAN's gap, so this spectrum, which lacks it, may be far from the real one.", "Every transition is moved up by 1.95 eV, which makes the least direct gap 2.22 eV, as in HSE06. The band gap in HSE06 is 2.09 eV, and without phonons nothing is absorbed between the two.", "The transition across r²SCAN's least direct gap is weak: its Kane energy 2|p|²/m is 0.02 eV, as a mean over polarisations (0.04 along a, 0.00 along b and 0.04 along c). That is summed over the 2 transitions within about 0.03 eV of the lowest. No transition at that point up to 3.0 eV higher has a mean Kane energy of 1 eV.", "Some polarisation reaches 1 per μm at 2.22 eV, and at 2.57 eV all of them do, a spread of 0.34 eV. By axis, it is first reached at 2.22 eV along a, 2.57 eV along b and 2.22 eV along c. In between, the strongest absorption falls back to 2.0 per μm, at 2.43 eV.", "Up to 9 eV, the mean ε₂, smoothed by 0.1 eV, has peaks of 6.8 at 3.4 eV and 3.6 at 6.2 eV.", "The mean index rises by 0.2812 from 656 to 486 nm, for an Abbe number of 5.6, which doesn't count, since the crystal absorbs at or near those wavelengths.", "Sunlight (AM1.5G) offers 12.7 mA/cm² above the band gap of 2.09 eV, of which a film 500 nm thick on a mirror, with no reflection at its front, absorbs 9.3 by direct transitions. With only the radiative loss of a perfect absorber with that gap, a film's efficiency would be 15.2%. That is as uncertain as the absorption near the edge.", "The shift exceeds the gap that it corrects, so the strength of the absorption near the edge is uncertain. Where that absorption is strong, the index is uncertain too, even at long wavelengths. In a magnet one shift for all transitions is crude, and those within an ion's own shell, which colour many such crystals, are missing. With Tl and Cm, spin–orbit coupling could lower the edge by anything from almost nothing to about 1.2 eV, and no value from this spectrum is corrected for that. If p, d or f levels of Tl and Cm form a band edge, spin–orbit coupling mixes them, which can brighten a weak or forbidden transition, though not one that parity forbids, and can shrink the spread between polarisations. r²SCAN misplaces the f levels of Cm, so the transitions from or to them are unreliable.", "The remaining notes are on the crystal's structure and ground state.", "Without a U, the gap in r²SCAN of a compound with moments on an open d shell can be several times too narrow."]}, "run_times": {"this_property": ["HSE06 single point with band energies, 2 runs (26 atoms, 16 k-points, bands at 1 k-point, spin-polarised): 7.5 to 8.1 min each on 32 vCPUs (Intel Xeon).", "PBEsol+U single point, 2 runs (26 atoms, 9 k-points, spin-polarised): 44 to 50 s each on 4 vCPUs (Intel Xeon).", "PBEsol+U search for the lowest filling of the orbitals (26 atoms, 9 k-points, spin-polarised, light settings): 85 s on 4 vCPUs (Intel Xeon).", "r²SCAN single point with independent-particle optics, 2 runs (26 atoms, 256 k-points, spin-polarised): 6.7 min (1 k-point for the optics, 75 empty bands) and 2.9 h (127 empty bands, k·p interpolation between the k-points) on 16 vCPUs (Intel Xeon).", "Together these used 56 vCPU-hours."]}}